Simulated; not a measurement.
{"formula": "CoMn2S4", "space_group": "C2/m", "property": "band gap", "method": {"name": "HSE06, without phonons or spin–orbit coupling", "program": "dft", "known_error": "In our tests HSE06 and r²SCAN disagreed on which magnets are half-metals, as on Co₂MnSi and Co₂FeSi, and we have no test of one spin's gap against measurement."}, "notes": ["HSE06 exaggerates a metal's splitting of the spins, and can make a half-metal of one that really has no such gap, or no moments.", "The calculation keeps the crystal's symmetry, so it could miss a gap that needs orbitals or charges to order, or atoms to pair.", "The remaining notes are on the crystal's structure and ground state.", "Without a U, r²SCAN can turn an insulating sulfide or selenide with moments into a metal, as r²SCAN did GaV₄S₈ in our tests, though most such metals had no gap in HSE06 either.", "r²SCAN can give a metal moments that are too large, or that the real one lacks, and can choose the wrong order."], "caution": "Some of these results are doubtful; see the notes after them.", "values": {"band_gap_eV": 0.0, "gap_of_one_spin_eV": 2.24}, "structure": {"cell": {"a": 12.476, "b": 3.492, "c": 5.97, "beta": 117.71}, "sites": [["Co", "2a", 0, 0, 0], ["Mn", "4i", 0.2637, 0, 0.2789], ["S", "4i", 0.1191, 0, 0.4411], ["S", "4i", 0.3689, 0, 0.0264]], "relaxed_in": "r²SCAN", "starting_structure": "a calculated one from the Alexandria database"}, "ground_state": {"method": "r²SCAN", "program": "dft", "energy_above_hull_meV_per_atom": 89, "band_gap_eV": 0.0, "magnetic_order": "ferrimagnetic"}, "notes_on_the_results": {"notes": ["It is a half-metal in HSE06: the minority spin has a gap of 2.24 eV, with the Fermi level about 0.5 eV above the gap's lower edge.", "HSE06's state is the lower of two that were found with the d or f orbitals filled differently, by 9 meV per atom.", "In r²SCAN it isn't a half-metal.", "The remaining notes are on the crystal's structure and ground state.", "Another structure of this formula, one from Alexandria in space group Fd-3m, lies 85 meV per atom below the crystal."]}, "run_times": {"this_property": ["HSE06 single point with band energies, 2 runs (7 atoms, 135 k-points, bands at 13 k-points, spin-polarised): 38 to 50 s each on 16 vCPUs (AMD EPYC).", "PBEsol+U single point, 2 runs (7 atoms, 36 k-points, spin-polarised): 6 s each on 4 vCPUs (AMD EPYC).", "PBEsol+U search for the lowest filling of the orbitals (7 atoms, 36 k-points, spin-polarised, light settings): 27 s on 4 vCPUs (AMD EPYC).", "Together these used 26 vCPU-minutes."]}}